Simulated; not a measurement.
{"property": "hyperfine couplings of a paramagnetic defect, as ESR and ENDOR would see them", "host": "wurtzite GaN", "formula": "GaN", "defect": "Li on a site of Ga next to an interstitial Be", "symbol": "Li_Ga–Be_i", "charge": 1, "spin_S": "1/2", "method": "Every coupling is calculated by DFT, and not measured, in the plane-wave PAW program VASP 6.6.1 (a patched build), with the tensors as in Szász, Hornos, Marsman and Gali (Phys. Rev. B 88, 075202). Each is under its method's name: the screened hybrid HSE06; DD-PBE0, an unscreened hybrid with a share of 1/ε∞ = 0.184 of exact exchange (with ε∞ from r²SCAN in our DFT code); the meta-GGA r²SCAN; or the GGA PBEsol. With less exact exchange a trapped carrier tends to spread further. The cell has 156 sites, on r²SCAN's lattice from our DFT code, with the Γ point alone, a cutoff of 435 eV and the PAW files Be_sv, Ga_d_GW, Li_sv_GW and N. The starting structure and the spin came from an earlier search over sites, shapes and spins, in r²SCAN and HSE06 in our DFT code. HSE06 relaxed it at that spin, aiming at forces under 0.05 eV/Å. Each method was then made self-consistent at that one structure and spin, from HSE06's orbitals. To show the one k-point's error, which is probably smaller in the hybrids, PBEsol was also run on a 2×2×2 Monkhorst–Pack mesh. The contact term includes VASP's perturbative term for the core's polarisation at N, which VASP finds with a GGA's potential in every method. It leaves out the frozen core's polarisation at Ga. The calculation is scalar-relativistic, with no spin–orbit coupling, and so has no g shift and no orbital term. It has no vibrations either. Nuclear spins, moments and abundances are from EasySpin's table, after Stone (IAEA INDC(NDS)-0658 and 0650).", "lab_check": "For nuclei other than transition-metal guests' own, the method passed its check against 73 measured couplings of 45 centres: HSE06's median error in a coupling's size was 7%, with 65 within 30%. DD-PBE0's was 7%, r²SCAN's 10% and PBEsol's 19%. HSE06's median error in 16 measured quadrupole couplings' sizes was 8%, and 58 of 71 centres had the point group of their source's model. Signs weren't checked, and many of the measured values were read from abstracts or from others' tables. Another 8 measured centres have no finished calculation.", "known_error": "In tests in HSE06 on a few centres, the largest coupling of the atom with the most spin changed by up to 7% in a cell twice as large (5 centres, in SiC, AlN, Si₃N₄ and HfO₂), by up to 3% with a higher cutoff and finer grids (9 centres), and by under 1% when relaxed further (10). In the first two of those tests, weaker couplings changed by up to 11% and 6%. All of those were at the Γ point. For five more centres in smaller cells of InGaZnO₄, In₂O₃ and ZnO, three of them at a mean-value point, the higher cutoff and finer grids changed none by over 4%. In narrower gaps the spin reaches further, and the errors are larger: for Se⁺ in Si, in PBEsol, 512 sites on a mesh changed the nearest Si's coupling by about 20%, and a weaker one by over a factor of two. Each PAW file was tested on a few small radicals or free ions, against all-electron X2C in PySCF in the same functional, with the coupling's operator by our own code. Each isotope below has VASP's error in a for the worst test with s-like spin, and for the worst with pure p or d spin, whose a comes from polarisation alone, where there was such a test. Those errors are percentages of the all-electron HSE06 value, and a positive one lies on the side away from zero. With p or d spin, much of r²SCAN's and PBEsol's difference from HSE06 in a is this error in the core's treatment, so b and the atoms' spins compare the functionals more fairly. The field gradients weren't tested in that way. Quadrupole couplings of B, Zn, Ga, Ge and In may be somewhat off. Searching 61 defects again, with three times the random moves, found a lower state at 7 of their 183 stable charges (4%).", "definitions": "Couplings are for H = S·A·I, with the state's whole spin S, and include the sign of the isotope's magnetic moment. The isotropic part a is the contact term. The axial part b is half of the dipolar principal value of largest size, so an axial tensor has a + 2b along its axis and a − b across it. At g = 2, 28.0 MHz splits a line by 1 mT. Vzz is the electric field gradient's principal value of largest size, and η is |Vxx − Vyy|/|Vzz|. In the methods other than HSE06, b and Vzz are from the principal values whose axes lie nearest to HSE06's. An atom's spin is the net spin, in electrons, of all the space that is nearer to it than to any other atom, so a vacancy's is shared among its neighbours. The parts by angular momentum are those within its PAW sphere, which misses much of a diffuse orbital and can take in some of a neighbour's. Places are in Å from the defect's middle. They and the axes are in the Cartesian frame of the primitive cell below. A small v is a vacancy.", "notes": ["The quadrupole coupling of Be may be somewhat too large, through its PAW file.", "The quadrupole coupling of Li may be somewhat too large. ", "In r²SCAN the a of Be is a little rough. "], "structure_in_HSE06": {"in_words": "One Li lies between the sites, with 4 N at 1.91 to 1.98 Å, 1 Be at 1.93 Å and 3 Ga at 2.28 to 2.40 Å. One Be lies 0.75 Å from a 4-fold site of Ga, with 3 N at 1.62 to 1.75 Å and 1 Li at 1.93 Å. Those two atoms are 1.93 Å apart.", "atoms_as_element_x_y_z_spin": ["Li -0.39 -0.22 -0.85 0.04", "Be 0.39 0.22 0.85 0.00", "N -0.09 -0.05 2.38 0.02", "N 1.32 -0.89 -0.11 0.01", "N -0.11 1.59 -0.11 0.01", "N -0.19 -0.11 -2.75 0.01", "N -1.99 -1.16 -0.34 0.76", "Ga -1.87 -1.08 -2.36 0.00", "Ga -0.14 1.78 -2.14 0.00", "Ga 1.48 -1.01 -2.13 0.00", "Ga 3.05 -0.08 0.45 0.00", "Ga 1.46 2.68 0.45 0.00"]}, "spin_on_all_atoms_by_element": {"HSE06": {"Be": 0.0, "Ga": -0.02, "Li": 0.04, "N": 0.98}, "DD-PBE0": {"Be": 0.0, "Ga": -0.01, "Li": 0.03, "N": 0.98}, "r²SCAN": {"Be": 0.0, "Ga": -0.02, "Li": 0.03, "N": 1.0}, "PBEsol": {"Be": 0.0, "Ga": 0.0, "Li": 0.02, "N": 0.98}, "PBEsol on the mesh": {"Be": 0.0, "Ga": 0.01, "Li": 0.02, "N": 0.97}}, "isotopes": {"⁷Li": {"I": "3/2", "γ/2π_MHz/T": 16.548, "Q_barn": -0.04, "natural_abundance_percent": 92.41, "tests_on_radicals": {"with s-like spin": {"all_electron_a_in_HSE06_MHz": 385, "VASP's_error_percent": {"HSE06": -5, "r²SCAN": -7, "PBEsol": -4}}}}, "⁹Be": {"I": "3/2", "γ/2π_MHz/T": -5.983, "Q_barn": 0.0529, "natural_abundance_percent": 100.0, "tests_on_radicals": {"with s-like spin": {"all_electron_a_in_HSE06_MHz": -180, "VASP's_error_percent": {"HSE06": 0, "r²SCAN": -8, "PBEsol": 1}}, "VASP's_error_in_b_in_HSE06_percent": -4}}, "⁶⁹Ga": {"I": "3/2", "γ/2π_MHz/T": 10.248, "Q_barn": 0.171, "natural_abundance_percent": 60.108, "tests_on_radicals": {"with s-like spin": {"all_electron_a_in_HSE06_MHz": 1783, "VASP's_error_percent": {"HSE06": -1, "r²SCAN": -3, "PBEsol": 0}}, "with pure p spin": {"all_electron_a_in_HSE06_MHz": -310, "VASP's_error_percent": {"HSE06": 22, "r²SCAN": 31, "PBEsol": 5}}, "VASP's_error_in_b_in_HSE06_percent": -2}}, "¹⁴N": {"I": "1", "γ/2π_MHz/T": 3.078, "Q_barn": 0.02044, "natural_abundance_percent": 99.632, "tests_on_radicals": {"with s-like spin": {"all_electron_a_in_HSE06_MHz": 127, "VASP's_error_percent": {"HSE06": 2, "r²SCAN": 13, "PBEsol": 5}}, "with pure p spin": {"all_electron_a_in_HSE06_MHz": 26.2, "VASP's_error_percent": {"HSE06": 6, "r²SCAN": 67, "PBEsol": 22}}, "VASP's_error_in_b_in_HSE06_percent": 3}}}, "about_the_shells": "No symmetry was imposed on the runs. The approximate point group has those of the crystal's operations that keep the nearby atoms within 0.07 Å (0.2 Å in a flexible network, if its bonds match), and the main spins and their couplings within 15%, in HSE06 or on a mesh if one was run. Spins and tensors are averaged over it, since the supercell and its k-point often have less symmetry than the defect. Where they split like nuclei by more than that, the group found is too low. A shell is the nuclei of one element that lie about as far from the defect's middle and whose principal values match within about 5% of the largest, by symmetry or by chance. Its values are their mean, and its place, neighbours and axis are those of one of them. Only the defect's own atoms, those with the most spin and the most strongly coupled are given, and none that lies nearly as close to the defect's image in the next cell. The values are for one frozen structure, whose spin can be gathered on fewer atoms than ESR finds. A real centre that hops or tunnels between like distortions shows their average, and one on another of the host's sites may differ.", "approximate_point_group": "Cs", "shells": [{"nucleus": "⁷Li", "count": 1, "role": "the defect's own", "place_Å": "-0.39 -0.22 -0.85", "from_the_nearest_atom_with_the_most_spin_Å": 1.93, "neighbours": "4 N at 1.91 to 1.98 Å, 1 Be at 1.93 Å and 3 Ga at 2.28 to 2.40 Å", "spin_on_each_atom": {"HSE06": 0.036, "DD-PBE0": 0.033, "r²SCAN": 0.027, "PBEsol": 0.02, "PBEsol on the mesh": 0.023}, "spin_in_its_sphere_in_HSE06": {"s": 0.002, "p": 0.005}, "isotropic_a_MHz": {"HSE06": 18.1, "DD-PBE0": 15.7, "PBEsol": 6.82, "PBEsol on the mesh": 8.23}, "axial_b_MHz": {"HSE06": 4.56, "DD-PBE0": 4.3, "r²SCAN": 3.76, "PBEsol": 2.57, "PBEsol on the mesh": 2.9}, "principal_values_in_HSE06_MHz": [27.2, 13.5, 13.5], "axis_of_b_in_HSE06": "0.80 0.46 -0.39", "quadrupole_coupling_eQVzz/h_MHz": {"HSE06": -0.09, "DD-PBE0": -0.1, "r²SCAN": -0.12, "PBEsol": -0.14, "PBEsol on the mesh": -0.13}}, {"nucleus": "⁹Be", "count": 1, "role": "the defect's own", "place_Å": "0.39 0.22 0.85", "from_the_nearest_atom_with_the_most_spin_Å": 3.0, "neighbours": "3 N at 1.62 to 1.75 Å and 1 Li at 1.93 Å", "spin_on_each_atom": {"HSE06": -0.002, "DD-PBE0": -0.003, "r²SCAN": -0.004, "PBEsol": -0.002, "PBEsol on the mesh": -0.001}, "spin_in_its_sphere_in_HSE06": {"p": -0.002}, "isotropic_a_MHz": {"HSE06": 0.27, "DD-PBE0": 0.22, "r²SCAN": 0.36, "PBEsol": 0.16, "PBEsol on the mesh": -0.04}, "axial_b_MHz": {"HSE06": -0.32, "DD-PBE0": -0.29, "r²SCAN": -0.23, "PBEsol": -0.16, "PBEsol on the mesh": -0.18}, "principal_values_in_HSE06_MHz": [0.63, 0.55, -0.37], "axis_of_b_in_HSE06": "0.78 0.45 0.43", "quadrupole_coupling_eQVzz/h_MHz": {"HSE06": 2.18, "DD-PBE0": 2.16, "r²SCAN": 2.1, "PBEsol": 2.06, "PBEsol on the mesh": 2.06}, "η_in_HSE06": 0.46}, {"nucleus": "⁶⁹Ga", "count": 2, "place_Å": "-1.76 -2.92 0.46", "from_the_nearest_atom_with_the_most_spin_Å": 1.95, "neighbours": "4 N at 1.93 to 1.95 Å", "spin_on_each_atom": {"HSE06": -0.007, "DD-PBE0": -0.007, "r²SCAN": -0.008, "PBEsol": -0.002, "PBEsol on the mesh": -0.002}, "spin_in_its_sphere_in_HSE06": {"s": -0.006, "p": -0.012, "d": 0.009}, "isotropic_a_MHz": {"HSE06": -102, "DD-PBE0": -97.7, "r²SCAN": -99.0, "PBEsol": -65.4, "PBEsol on the mesh": -70.9}, "axial_b_MHz": {"HSE06": 1.25, "DD-PBE0": 1.65, "r²SCAN": 2.12, "PBEsol": 2.53, "PBEsol on the mesh": 2.72}, "principal_values_in_HSE06_MHz": [-104, -102, -99.4], "axis_of_b_in_HSE06": "0.72 0.67 0.18", "quadrupole_coupling_eQVzz/h_MHz": {"HSE06": 15.3, "DD-PBE0": 14.6, "r²SCAN": 12.9, "PBEsol": 10.3, "PBEsol on the mesh": 11.0}, "η_in_HSE06": 0.24}, {"nucleus": "⁶⁹Ga", "count": 1, "place_Å": "-1.87 -1.08 -2.36", "from_the_nearest_atom_with_the_most_spin_Å": 2.03, "neighbours": "4 N at 1.89 to 2.03 Å and 1 Li at 2.28 Å", "spin_on_each_atom": {"HSE06": 0.0, "DD-PBE0": 0.0, "r²SCAN": -0.002, "PBEsol": 0.002, "PBEsol on the mesh": 0.002}, "spin_in_its_sphere_in_HSE06": {"s": -0.005, "p": -0.004, "d": 0.009}, "isotropic_a_MHz": {"HSE06": -91.6, "DD-PBE0": -89.2, "r²SCAN": -92.6, "PBEsol": -55.0, "PBEsol on the mesh": -58.8}, "axial_b_MHz": {"HSE06": 3.94, "DD-PBE0": 3.7, "r²SCAN": 2.55, "PBEsol": 2.1, "PBEsol on the mesh": 2.3}, "principal_values_in_HSE06_MHz": [-96.8, -94.3, -83.7], "axis_of_b_in_HSE06": "-0.33 -0.19 0.92", "quadrupole_coupling_eQVzz/h_MHz": {"HSE06": 37.0, "DD-PBE0": 35.5, "r²SCAN": 32.5, "PBEsol": 26.8, "PBEsol on the mesh": 28.2}, "η_in_HSE06": 0.78}, {"nucleus": "¹⁴N", "count": 1, "role": "the one with the most spin in HSE06", "place_Å": "-1.99 -1.16 -0.34", "neighbours": "1 Li at 1.93 Å and 3 Ga at 1.95 to 2.03 Å", "spin_on_each_atom": {"HSE06": 0.758, "DD-PBE0": 0.713, "r²SCAN": 0.632, "PBEsol": 0.422, "PBEsol on the mesh": 0.476}, "spin_in_its_sphere_in_HSE06": {"s": 0.019, "p": 0.507}, "isotropic_a_MHz": {"HSE06": 25.0, "DD-PBE0": 22.1, "r²SCAN": 41.5, "PBEsol": 11.7, "PBEsol on the mesh": 13.1}, "core's_part_of_a_in_HSE06_MHz": -36.1, "axial_b_MHz": {"HSE06": 35.7, "DD-PBE0": 33.8, "r²SCAN": 30.4, "PBEsol": 19.6, "PBEsol on the mesh": 22.1}, "principal_values_in_HSE06_MHz": [96.3, -10.8, -10.6], "axis_of_b_in_HSE06": "0.79 0.46 0.40", "quadrupole_coupling_eQVzz/h_MHz": {"HSE06": 4.41, "DD-PBE0": 4.03, "r²SCAN": 3.24, "PBEsol": 1.39, "PBEsol on the mesh": 1.83}, "η_in_HSE06": 0.09}, {"nucleus": "⁶⁹Ga", "count": 1, "place_Å": "-4.94 -2.86 0.44", "from_the_nearest_atom_with_the_most_spin_Å": 3.49, "neighbours": "4 N at 1.94 to 1.95 Å", "spin_on_each_atom": {"HSE06": -0.002, "DD-PBE0": -0.002, "r²SCAN": -0.002, "PBEsol": -0.001, "PBEsol on the mesh": -0.001}, "spin_in_its_sphere_in_HSE06": {"s": -0.001, "p": -0.001, "d": 0.001}, "isotropic_a_MHz": {"HSE06": -11.6, "DD-PBE0": -12.8, "r²SCAN": -17.5, "PBEsol": -15.9, "PBEsol on the mesh": -16.8}, "axial_b_MHz": {"HSE06": 0.49, "DD-PBE0": 0.5, "r²SCAN": 0.59, "PBEsol": 0.68, "PBEsol on the mesh": 0.64}, "principal_values_in_HSE06_MHz": [-12.2, -12.0, -10.7], "axis_of_b_in_HSE06": "0.85 0.49 -0.19", "quadrupole_coupling_eQVzz/h_MHz": {"HSE06": -2.38, "DD-PBE0": -2.28, "r²SCAN": -1.94, "PBEsol": -1.12, "PBEsol on the mesh": -1.46}, "η_in_HSE06": 0.62}, {"nucleus": "¹⁴N", "count": 2, "place_Å": "-3.36 -3.79 -0.20", "from_the_nearest_atom_with_the_most_spin_Å": 2.97, "neighbours": "4 Ga at 1.94 to 1.95 Å", "spin_on_each_atom": {"HSE06": 0.049, "DD-PBE0": 0.053, "r²SCAN": 0.057, "PBEsol": 0.054, "PBEsol on the mesh": 0.06}, "spin_in_its_sphere_in_HSE06": {"s": 0.002, "p": 0.036}, "isotropic_a_MHz": {"HSE06": 3.38, "DD-PBE0": 2.89, "r²SCAN": 4.1, "PBEsol": 1.86, "PBEsol on the mesh": 2.01}, "core's_part_of_a_in_HSE06_MHz": -2.7, "axial_b_MHz": {"HSE06": 2.77, "DD-PBE0": 3.01, "r²SCAN": 3.18, "PBEsol": 2.85, "PBEsol on the mesh": 3.11}, "principal_values_in_HSE06_MHz": [8.93, 0.61, 0.6], "axis_of_b_in_HSE06": "0.62 0.78 0.06", "quadrupole_coupling_eQVzz/h_MHz": {"HSE06": 0.25, "DD-PBE0": 0.29, "r²SCAN": 0.3, "PBEsol": 0.29, "PBEsol on the mesh": 0.29}, "η_in_HSE06": 0.4}, {"nucleus": "⁶⁹Ga", "count": 2, "place_Å": "-3.34 -5.63 0.45", "from_the_nearest_atom_with_the_most_spin_Å": 4.73, "neighbours": "4 N at 1.94 to 1.95 Å", "spin_on_each_atom": {"HSE06": 0.002, "DD-PBE0": 0.003, "r²SCAN": 0.002, "PBEsol": 0.002, "PBEsol on the mesh": 0.003}, "spin_in_its_sphere_in_HSE06": {"p": 0.002, "d": 0.001}, "isotropic_a_MHz": {"HSE06": -5.77, "DD-PBE0": -7.54, "r²SCAN": -12.2, "PBEsol": -9.78, "PBEsol on the mesh": -10.0}, "axial_b_MHz": {"HSE06": 2.18, "DD-PBE0": 2.32, "r²SCAN": 2.23, "PBEsol": 1.94, "PBEsol on the mesh": 2.23}, "principal_values_in_HSE06_MHz": [-8.03, -7.86, -1.41], "axis_of_b_in_HSE06": "-0.02 0.95 -0.30", "quadrupole_coupling_eQVzz/h_MHz": {"HSE06": -3.39, "DD-PBE0": -3.32, "r²SCAN": -3.0, "PBEsol": -2.37, "PBEsol on the mesh": -2.67}, "η_in_HSE06": 0.8}], "agreement_between_methods": {"about": "Each is against HSE06. The overlap is 1 − Σ|s − s′|/Σ(|s| + |s′|) over all atoms, and is 1 where their spins are the same. The counts and the mean are over the shells above that have a principal value of 5 MHz or more in HSE06, and the mean is of the changes' sizes, in the principal value whose axis lies nearest to that of HSE06's largest.", "DD-PBE0": {"overlap_of_the_atoms'_spins": 0.95, "shells_with_the_same_sign_of_a": "7 of 7", "same_strongest_shell": true, "mean_change_in_the_largest_principal_value_percent": 8}, "r²SCAN": {"overlap_of_the_atoms'_spins": 0.87, "shells_with_the_same_sign_of_a": "6 of 6", "same_strongest_shell": true, "mean_change_in_the_largest_principal_value_percent": 26}, "PBEsol": {"overlap_of_the_atoms'_spins": 0.66, "shells_with_the_same_sign_of_a": "7 of 7", "same_strongest_shell": true, "mean_change_in_the_largest_principal_value_percent": 40}}, "host_crystal": {"space_group": "P6_3mc", "primitive_cell_Å": ["3.1839 0.0000 0.0000", "-1.5920 2.7574 0.0000", "0.0000 0.0000 5.1846"], "supercell_matrix": [[3, -1, 1], [-2, -3, 2], [1, -2, -2]], "nearest_image_Å": 12.6}, "run_times": ["a rough start in PBEsol or PBEsol+U, an HSE06 relaxation, and the couplings in HSE06 and then in the three other methods, and in PBEsol on a mesh, in VASP (157 atoms): 12,387 s on 32 vCPUs (AMD EPYC)."]}